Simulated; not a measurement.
{"step": "Al(acac)Cl2* → Al(acac)Cl* + Cl*", "abbreviations": {"acac": "acetylacetonate, C5H7O2"}, "face": "RhAl(110)", "about": "Part of a network of reactions for the thermal atomic layer deposition of RhAl on itself. The slab was cut from the crystal at rev-vdW-DF2's lattice (a = 2.990 Å), and is 6.4 Å thick, with its lowest 50% of atoms held and Al and Rh outermost. In rev-vdW-DF2 it had the lowest surface energy of 8 endings of 5 low-index faces that aren't polar, each in its smallest cell, at chemical potentials midway between those of the film's equilibria with its two neighbouring solids. In rev-vdW-DF2's tests of this slab with Cl, CO and an adatom, a finer k-mesh than the energies' moved an energy of adsorption by up to 0.04 eV (2.3%), a wider cell (where the site was the same) by 0.009 eV (0.5%), and more held layers by 0.06 eV (3.7%), where the percentages are of those energies' mean size.", "method": "Plane-wave PAW DFT in our DFT code. rev-vdW-DF2 made the structures and vibrations, from starts that learned potentials proposed, and r²SCAN+rVV10, optB88-vdW and RPBE are single points on those structures. optB88-vdW is close kin to rev-vdW-DF2, so their agreement shows little, and RPBE has no dispersion, so it binds large fragments too weakly. A star marks what is adsorbed. Each fragment is alone in its cell on a clean face, where a film that grows is crowded and rough. Energies are electronic, with no zero-point energy unless they say so. The slab is Al56Rh56, with its lowest 56 atoms held, in a cell of 1.77 nm² by 25 Å, with a dipole correction. Its k-mesh is 2×2 shifted for structures and 2×2 shifted for energies, which are extrapolated from a Gaussian smearing of 0.2 eV. Each energy had a search for lower electronic states. rev-vdW-DF2's also tested for a magnet, and the other methods have spin only where it found one. Wavenumbers are with the slab held still, so by the reduced mass the stretch of a bond to one of its atoms is too low, by up to about half where that atom is much the lighter. Reactants and products are each at their lowest found, and apart, from runs that aren't among those timed here. Free molecules and solids were relaxed in rev-vdW-DF2 too, in cells and meshes of their own, and each method has one cutoff for them and the slab. Atoms count as bonded within 1.22 times the sum of their covalent radii plus 0.1 Å, and hollows of different stacking aren't told apart.", "search": "The learned potential PET-MAD began 18 scans and 40 guesses with the bonds half made, and refined the lowest, which it also tried at 24 other places. Another learned potential climbed from 32 copies of the lowest tops. DFT tried 2 of the lowest paths, and a lower one may exist. Moves between sites and conformers are taken to be faster than the step. One calculator jumped between all these structures, which is the likely cause of any warning on its trajectory's energy.", "known_errors": ["Against 15 barriers of small molecules on Ru, Rh, Ir and NiAl, derived from measurements (three are those of functionals that match molecular beams, one of them RPBE), the mean absolute error was 0.41 eV (46% of the mean size) in rev-vdW-DF2, 0.50 (55%) in r²SCAN+rVV10, 0.35 (39%) in optB88-vdW and 0.16 (18%) in RPBE. On average rev-vdW-DF2 put the 7 from the gas 0.56 eV (77%) too low, the 5 splittings on the surface 0.29 eV (31%) too low and the 3 recombinations 0.28 eV (22%) too high. In rev-vdW-DF2, 29 differences between them of over 0.2 eV (0.87 on average) were 58% off, and 86% had the right sign. So rev-vdW-DF2 missed our pass mark (0.2 eV and 25%, with differences under 50% off and 85% right in sign). RPBE met it. Trends between faces are barely tested. No measured case had a halogen, a precursor or a large ligand, or was on Mo or a silicide.", "In all 26 whole reactions that were checked against tabulated enthalpies (of metal halides, carbonyls and RuO₄), all four methods put the way from the gaseous precursor to the film too far uphill, by a mean 1.6 to 1.9 eV a molecule (47% to 57% of the mean size). Their spread doesn't show this error, and how it's shared among the steps is unknown.", "A random 162 steps were searched again on PET-MAD alone, about three times as hard and from another seed. In rev-vdW-DF2 its top was over 0.1 eV lower (about 14% of a typical barrier) in 24, and that much higher in 11. Only 10 of the lower ones were converged saddles that lead to the products, and those were at most 0.5 eV lower.", "As a test of the program alone, VASP made r²SCAN+rVV10 single points on the same structures for 1099 steps of smaller fragments without spin. Its barriers differed from our DFT code's by a mean 0.004 eV (0.6% of their mean size), and by at most 0.03."], "outcome": "The top is a saddle that was converged on DFT's forces, with a negative curvature along its mode. DFT relaxations from its two sides gave the structures before and after it. Those could stop at 0.05 eV/Å, so either may be a shelf and no true minimum.", "top_above_the_reactants_eV": {"rev-vdW-DF2": 0.38, "r²SCAN+rVV10": 0.4, "optB88-vdW": 0.43, "RPBE": 0.41, "range": "0.05 eV, 12% of their mean size (0.05 eV without RPBE)"}, "top_above_the_free_molecule_eV": {"rev-vdW-DF2": -1.27, "r²SCAN+rVV10": -1.57, "optB88-vdW": -1.22, "RPBE": 1.1, "range": "2.67 eV, 207% of their mean size (0.35 eV without RPBE)", "signs": "differ, but only by RPBE's"}, "reaction_energy_eV": {"rev-vdW-DF2": -0.26, "r²SCAN+rVV10": -0.25, "optB88-vdW": -0.19, "RPBE": -0.28, "range": "0.09 eV, 37% of their mean size (0.07 eV without RPBE)", "signs": "agree"}, "rates": {"about": "By transition-state theory, at kT/h over the highest in free energy of the top and the two sides, with no tunnelling, diffusion or count of equivalent paths. Where two fragments meet, a constant is per site, and is to be multiplied by both coverages. The adsorbate's atoms vibrate harmonically on a rigid slab, with imaginary modes and those under 50 cm⁻¹ raised to that, which understates the entropy of what is loosely bound.", "°C": [200, 300, 400], "forward": {"rev-vdW-DF2_zero_point_change_to_the_top_eV": -0.02, "rev-vdW-DF2_prefactor_over_the_top_at_300_°C_per_s": "3.5e+12", "log10_rate_constant_per_s": {"rev-vdW-DF2": [8.6, 9.3, 9.8], "r²SCAN+rVV10": [8.5, 9.2, 9.7], "optB88-vdW": [8.1, 8.9, 9.5], "RPBE": [8.3, 9.1, 9.6], "range": [0.5, 0.4, 0.3], "range_without_RPBE": [0.5, 0.4, 0.3]}}, "backward": {"rev-vdW-DF2_zero_point_change_to_the_top_eV": 0.0, "rev-vdW-DF2_prefactor_over_the_top_at_300_°C_per_s": "1.6e+12", "log10_rate_constant_per_s": {"rev-vdW-DF2": [5.4, 6.6, 7.4], "r²SCAN+rVV10": [5.3, 6.5, 7.3], "optB88-vdW": [5.5, 6.7, 7.5], "RPBE": [4.8, 6.1, 7.0], "range": [0.7, 0.6, 0.5], "range_without_RPBE": [0.2, 0.2, 0.2]}}, "from_the_gas": {"about": "Of an ideal gas that is trapped at every collision, and then either leaves or takes this step, on 15 sites a nm².", "collisions_per_site_and_s_at_10_Pa": [5800.0, 5200.0, 4800.0], "log10_chance_per_collision": {"rev-vdW-DF2": [0.0, 0.0, 0.0], "r²SCAN+rVV10": [0.0, 0.0, 0.0], "optB88-vdW": [0.0, 0.0, 0.0], "RPBE": [-19.6, -17.6, -16.1], "range": [19.6, 17.6, 16.1], "range_without_RPBE": [0.0, 0.0, 0.0]}}}, "in_rev-vdW-DF2": {"apart": {"Al(acac)Cl2*": "Al to 1 Al; C to 1 Rh (×3); O to 1 Al (×2); Cl to 1 Rh", "Al(acac)Cl*": "Al to 2 Al and 1 Rh; C to 1 Rh (×3); O to 1 Al (×2)", "Cl*": "Cl to 1 Al and 2 Rh"}, "along_the_path": {"before": {"eV_against_the_top_on_the_structures_mesh": -0.39, "parting_Al1–Cl17_Å": 2.15, "bonded": "Al to 1 Al; C to 1 Rh (×3); O to 1 Al (×2); Cl to 1 Rh"}, "top": {"eV_against_the_top_on_the_structures_mesh": 0.0, "parting_Al1–Cl17_Å": 2.31, "bonded": "Al to 2 Al and 1 Rh; C to 1 Rh (×3); O to 1 Al (×2); Cl to 1 Al and 1 Rh"}, "after": {"eV_against_the_top_on_the_structures_mesh": -0.57, "parting_Al1–Cl17_Å": 5.19, "bonded": "Al to 2 Al and 1 Rh; C to 1 Rh (×3); O to 1 Al (×2); Cl to 1 Al and 2 Rh"}}, "at_the_top": {"bonds_to_the_slab_Å": {"Al1–Rh(s)": [2.74], "Al1–Al(s)": [2.88, 3.08], "C6–Rh(s)": [2.21], "O7–Al(s)": [1.96], "C8–Rh(s)": [2.25], "C10–Rh(s)": [2.22], "O15–Al(s)": [1.85], "Cl17–Rh(s)": [2.6], "Cl17–Al(s)": [2.76]}, "own_bonds_Å": {"C2–C6": 1.51, "Al1–O7": 1.82, "C6–O7": 1.44, "C6–C8": 1.43, "C8–C10": 1.48, "C10–C11": 1.52, "Al1–O15": 1.84, "C10–O15": 1.46, "Al1–Cl16": 2.13, "Al1–Cl17": 2.31}, "bader_charge_e": -1.16, "bader_charges_e": {"Al1": 2.4, "C2": 0.04, "C6": 0.34, "O7": -1.4, "C8": -0.09, "C10": 0.3, "C11": 0.04, "O15": -1.43, "Cl16": -0.8, "Cl17": -0.7}, "work_function_eV": {"clean": 5.02, "with_it": 4.96}, "d_band_centre_of_the_bonded_atoms_when_clean_eV": -1.62, "largest_move_of_a_slab_atom_Å": 0.27, "wavenumbers_cm-1": "56i 55 69 105 112 138 140 175 184 194 209 250 259 282 288 314 352 371 384 446 472 519 544 554 596 691 758 777 903 919 996 1002 1013 1028 1111 1168 1236 1350 1354 1398 1405 1416 1425 1427 2890 2914 2946 3000 3010 3030 3034", "structure_Å": "Al1 0.00 0.00 2.36; C2 3.56 -1.65 2.83; H3 4.29 -0.94 2.41; H4 3.33 -1.31 3.86; H5 4.01 -2.65 2.87; C6 2.28 -1.65 2.03; O7 1.76 -0.31 1.97; C8 1.44 -2.81 2.04; H9 1.92 -3.69 2.50; C10 -0.02 -2.94 1.91; C11 -0.71 -3.67 3.04; H12 -1.78 -3.77 2.85; H13 -0.29 -4.68 3.16; H14 -0.57 -3.11 3.98; O15 -0.61 -1.61 1.72; Cl16 -0.46 -0.13 4.43; Cl17 0.06 2.31 2.21; Al(s) 2.11 0.22 0.12; Al(s) -0.50 -1.40 -0.11; Rh(s) -0.35 1.18 -0.09; Rh(s) 2.25 -2.45 -0.03; Rh(s) -0.24 -4.00 -0.03; Al(s) -0.40 3.80 -0.07"}}, "notes": ["Whatever has over nine atoms other than H is in a wider cell than the rest. Each energy is taken against its own cell's clean slab.", "In RPBE the reactant lies above the free molecule at this structure, so that method's rates here mean little.", "No barrier was sought between the gas and its adsorbed state."], "run_times": ["a search for a fragment's poses with the learned potential PET-MAD (129 atoms): 910 s on 16 vCPUs (AMD EPYC).", "a search for a step's saddles with the learned potential PET-MAD (129 atoms): 1,266 s on 16 vCPUs (Intel Xeon).", "rev-vdW-DF2 search for a saddle and its ends in our DFT code, with the learned potential PET-MAD choosing the steps (129 atoms): 805 s on 16 vCPUs (AMD EPYC).", "rev-vdW-DF2 relaxation of a slab in our DFT code (112 atoms): 67 s on 16 vCPUs (AMD EPYC).", "rev-vdW-DF2 single point on a slab in our DFT code, with a search for lower electronic states, 3 runs (112 to 129 atoms): 44 to 496 s each on 16 vCPUs (AMD EPYC, Intel Xeon).", "r²SCAN+rVV10 single point on a slab in our DFT code, with a search for lower electronic states, 2 runs (112 to 129 atoms): 182 to 207 s each on 16 vCPUs (AMD EPYC).", "optB88-vdW single point on a slab in our DFT code, with a search for lower electronic states, 2 runs (112 to 129 atoms): 56 to 58 s each on 16 vCPUs (AMD EPYC).", "RPBE single point on a slab in our DFT code, with a search for lower electronic states, 2 runs (112 to 129 atoms): 40 to 45 s each on 16 vCPUs (AMD EPYC).", "searches for saddles and their ends with a learned potential, and not DFT (129 atoms): 31 s on one shared H100.", "rev-vdW-DF2 force constants of an adsorbate by finite differences in our DFT code, 3 runs (129 atoms): 1,700 to 6,983 s each on 16 vCPUs (Intel Xeon)."]}